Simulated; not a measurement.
{"formula": "Ba2Cu(OH)6", "space_group": "P2_1/c", "property": "Bader charges", "method": {"name": "r²SCAN+U (U = 3 eV on Cu), with Bader's analysis of the density", "program": "our DFT code", "known_error": "In our tests on over 100 crystals, our DFT code's and VASP's mean charges of an element differed by 0.01 e in the median, and by about 0.3 e at most, in perchlorates, where our DFT code's match a calculation with all the electrons."}, "notes": ["A Bader charge is not an oxidation state: in a salt it's usually smaller, and in an alloy it also counts how the atoms share the space.", "Our own script averages the atoms' charges, and gives any maximum of the density on a bond between two like atoms of a non-metal or metalloid to those atoms.", "The remaining notes are on the crystal's structure and ground state.", "In our tests on ten oxides and oxychlorides of divalent Cu, the gap in r²SCAN with a U missed measured ones by 0.4 eV on average, and was from 1.0 too narrow to 0.4 too wide.", "r²SCAN+U can choose the wrong magnetic order, or give one to a crystal that really has none."], "caution": "The crystal's structure or ground state is in some doubt; see the notes after the results.", "structure": {"cell": {"a": 6.002, "b": 6.499, "c": 10.051, "beta": 124.12}, "sites": [["Ba", "4e", 0.2847, 0.0689, 0.7482], ["Cu", "2a", 0, 0, 0], ["O", "4e", 0.1411, 0.026, 0.2289], ["O", "4e", 0.1922, 0.7379, 0.0385], ["O", "4e", 0.4455, 0.2469, 0.0591], ["H", "4e", 0.2729, 0.5816, 0.7928], ["H", "4e", 0.2811, 0.7374, 0.9815], ["H", "4e", 0.3415, 0.1503, 0.4774]], "relaxed_in": "r²SCAN+U (U = 3 eV on Cu)", "starting_structure": "a measured one from the Crystallography Open Database"}, "values": {"mean_charges_e": {"Ba": 1.64, "Cu": 1.18, "O": -1.3, "H": 0.56}, "mean_basin_volumes_Å3": {"Ba": 23.3, "Cu": 10.7, "O": 15.4, "H": 2.1}}, "ground_state": {"method": "r²SCAN+U", "program": "our DFT code", "energy_above_hull_meV_per_atom": 0, "magnetic_order": "antiferromagnetic", "kind_of_order_is_decided_in_this_method": false}, "notes_on_the_results": {"notes": ["The remaining notes are on the crystal's structure and ground state.", "The magnetic order is undecided, since the lowest states are too close to rank with confidence.", "The gap depends on the order: in r²SCAN+U and on the same k-points, another state, with a net moment of 1.0 μB per formula unit, has a gap that is 0.12 eV narrower."]}, "run_times": {"this_property": ["Our DFT code, r²SCAN+U single point with Bader charges (30 atoms, 120 k-points, spin-polarised): 57 s on 16 vCPUs (AMD EPYC)."]}}